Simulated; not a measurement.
{"reaction": "TaEtCl4 → TaCl4 + Et", "what": "Loss of Et from tetrachloro(ethyl)tantalum as a radical, in the gas", "ligands": {"Et": "ethyl"}, "about": "Each species is calculated as one uncharged molecule in vacuum, in its lowest form found, whatever its form in a real solid, liquid or vapour. Molecules are chosen to fill series, and some have never been made.", "series": ["Loss of X from TaCl4X as a radical, in the gas", "Loss of Et from TaEtZ4 as a radical, in the gas"], "method": {"program": "The DFT code, in Gaussian basis sets, with all electrons and scalar relativity (X2C).", "structures": "Shapes, conformers and spins were searched with the learned potential OrbMol-v2. The lowest few of each spin were then relaxed in PBE0-D3(BJ), which also gave the harmonic vibrations. That used x2c-TZVPPall on C and H, and the energies' basis on other atoms.", "energies": "Single points on those structures, each with a search for lower electronic states, in x2c-TZVPPall (quadruple zeta from K on) with added diffuse functions, and with no counterpoise correction. Open shells are unrestricted, and so is a singlet where that lowers it. Each species has the spin that is lowest in ωB97M-V, which is the main method. ωB97M(2) is a double hybrid. Its second-order term can fail badly for a partly filled d shell, above all in the first row.", "CCSD(T)": "On restricted Hartree–Fock orbitals, in x2c-TZVPPall, plus MP2's change on going to x2c-QZVPPall with added diffuse functions. Hf to Hg instead have cc-pwCVTZ-PP and cc-pwCVQZ-PP, with core potentials. The valence is correlated, with any shells just under it, and the rest is frozen. It isn't extrapolated to a complete basis.", "thermal_terms": "An ideal gas at 1 bar, of rigid rotors with PBE0-D3(BJ)'s unscaled harmonic vibrations. The entropy of modes under about 100 cm⁻¹ is damped by Grimme's formula. Only one conformer counts, so entropies and free energies of floppy molecules are rough. All the methods share these terms, and the spin–orbit shift.", "charges_and_bond_orders": "Intrinsic charges and spin populations come from the DFT code's own form of intrinsic atomic orbitals, and bond orders are Wiberg–Mayer indices in similar orbitals.", "spin_orbit_coupling": "Its shift is that of self-consistent two-component PBE0, in a triple-zeta basis with spin–orbit core potentials on heavy atoms. A light degenerate radical has its first-order lowering instead, and a free F, Cl or Br atom has its hydride's shift plus that lowering (an atom's from the DFT code's built-in PBE atom)."}, "check_against_measurements": "On 30 measured transition metals' bond enthalpies (nearly all to F, Cl or methyl, and none of them to Zr or Hf), ωB97M-V is off by a mean of 18 kJ/mol (4.8%), and passes the marks that were set beforehand. Its changes between like molecules are 23% off, and 47 of the 49 clear ones have the right sign. The other methods' mean errors are PBE0-D3(BJ) 3.7%, r²SCAN-D4 6.2%, ωB97M(2) 5.3%, CCSD(T) 3.8% on 25. CCSD(T)'s leaves out 1 case with a free Cu atom or opposed spins, withheld by a rule made after this check showed that such values can be far off.", "check_of_the_search": "Of 139 random reactions that were searched again, with 2.5 times the effort and other random starts, 0 of 263 species and 2 of 32 saddles came out over 4 kJ/mol lower. The largest fall in a barrier was 41 kJ/mol (13%). The reaction enthalpies moved by a mean of 0.1 kJ/mol (0.04%). That leaves out 1 whose repeat hadn't ended.", "products_less_reactants": {"enthalpy_at_298_K_kJ_per_mol": {"ωB97M-V": 206.1, "PBE0-D3(BJ)": 207.4, "r²SCAN-D4": 200.8, "ωB97M(2)": 221.2, "CCSD(T)": 216.4}, "agreement": "The 5 values agree on its sign. They span 20 kJ/mol, or 10% of ωB97M-V's.", "its_parts_kJ_per_mol": {"ωB97M-V electronic energy": 220.2, "spin–orbit shift": -2.2, "PBE0-D3(BJ) zero-point energy": -15.5, "heating to 298 K": 3.6}, "PBE0-D3(BJ)_entropy_at_298_K_J_per_mol_K": 190, "ωB97M-V_Gibbs_energy_at_1_bar_kJ_per_mol": {"298 K": 149, "500 K": 111, "700 K": 73}, "D3(BJ)_dispersion's_part_of_PBE0's_value_kJ_per_mol": 17.4}, "the_broken_bond_in_PBE0-D3(BJ)": {"ligand": "Et", "distances_Å": {"Ta–C": 2.138}, "bond_order": 0.91, "relaxed_force_constant_N_per_m": 200, "ligand's_intrinsic_charge_e": -0.19, "ligand's_Bader_charge_e": -0.31, "electronic_energy_to_part_the_unrelaxed_fragments_kJ_per_mol": 316, "their_relaxation_afterwards_kJ_per_mol": {"the rest": -64, "the ligand": -30}}, "ceilings_on_the_rate": {"method": "A rough ceiling, as no path was searched: the equilibrium constant, times the rate at which the two products would rejoin if every collision of hard spheres 5 Å across did so, and at most kT/h. A barrier to rejoining, a change of spin or the need to line up makes the real rate lower, perhaps by powers of ten. It's the forward rate alone, in the high-pressure limit, so a small molecule at a reactor's pressure can be far slower, and a surface far faster. The rates aren't checked against measurements, and an error of 10 kJ/mol changes one 8-fold at 300 °C. The methods share their entropies, whose error can be tenfold too, and isn't in the spread.", "200 °C": {"log10_of_the_rate_per_s": {"ωB97M-V": -2.9, "PBE0-D3(BJ)": -3.1, "r²SCAN-D4": -2.3, "ωB97M(2)": -4.6, "CCSD(T)": -4.1}, "spread_across_methods_in_powers_of_ten": 2.3, "in_ωB97M-V": {"set_by": "the products' parting", "ΔH_kJ_per_mol": 205, "log10_of_the_prefactor_of_exp(−ΔH/RT)_per_s": 19.7}}, "300 °C": {"log10_of_the_rate_per_s": {"ωB97M-V": 1.0, "PBE0-D3(BJ)": 0.9, "r²SCAN-D4": 1.5, "ωB97M(2)": -0.4, "CCSD(T)": 0.1}, "spread_across_methods_in_powers_of_ten": 1.9, "in_ωB97M-V": {"set_by": "the products' parting", "ΔH_kJ_per_mol": 204, "log10_of_the_prefactor_of_exp(−ΔH/RT)_per_s": 19.6}}, "400 °C": {"log10_of_the_rate_per_s": {"ωB97M-V": 3.8, "PBE0-D3(BJ)": 3.7, "r²SCAN-D4": 4.2, "ωB97M(2)": 2.6, "CCSD(T)": 3.0}, "spread_across_methods_in_powers_of_ten": 1.6, "in_ωB97M-V": {"set_by": "the products' parting", "ΔH_kJ_per_mol": 203, "log10_of_the_prefactor_of_exp(−ΔH/RT)_per_s": 19.5}}}, "species": [{"species": "TaEtCl4", "name": "tetrachloro(ethyl)tantalum", "formula": "C2H5Cl4Ta", "spin": "singlet", "starts_relaxed": {"by the learned potential": 24, "by DFT, until clearly higher": 2}, "in_PBE0-D3(BJ)": {"bonds_to_the_centre": [{"ligand": "Et", "count": 1, "distances_Å": {"Ta–C": 2.138}, "bond_order": 0.91, "relaxed_force_constant_N_per_m": 200, "ligand's_intrinsic_charge_e": -0.19}, {"ligand": "Cl", "count": 1, "distances_Å": {"Ta–Cl": 2.285}, "bond_order": 1.02, "relaxed_force_constant_N_per_m": 241, "ligand's_intrinsic_charge_e": -0.28}, {"ligand": "Cl", "count": 2, "distances_Å": {"Ta–Cl": 2.313}, "bond_order": 0.94, "relaxed_force_constant_N_per_m": 222, "ligand's_intrinsic_charge_e": -0.32}, {"ligand": "Cl", "count": 1, "distances_Å": {"Ta–Cl": 2.265}, "bond_order": 1.08, "relaxed_force_constant_N_per_m": 263, "ligand's_intrinsic_charge_e": -0.25}], "angles_degrees": {"C–Ta–Cl": [86, 116, 119], "Cl–Ta–Cl": [90, 93, 125, 171]}, "centre's_charge_e": {"intrinsic": 1.35, "Bader": 2.51}, "dipole_moment_D": 1.7, "highest_filled_level_eV": -8.38, "orbital_gap_eV": 5.21, "zero_point_energy_kJ_per_mol": 183.9, "entropy_at_298_K_J_per_mol_K": 447, "strongest_harmonic_infrared_bands_[cm⁻¹,km/mol]": [[365, 162], [397, 28], [409, 92], [525, 27], [3041, 16]], "atoms_Å": "Ta 0.000 0.000 0.000; C 1.665 -1.130 2.219; C 0.189 -0.819 1.966; H 1.795 -1.552 3.219; H 2.055 -1.859 1.506; H 2.285 -0.233 2.162; H -0.188 -0.096 2.690; H -0.418 -1.724 2.034; Cl 1.876 0.252 -1.279; Cl -0.218 -2.189 -0.716; Cl 0.378 2.054 0.995; Cl -2.101 0.554 -0.640"}}, {"species": "TaCl4", "name": "tantalum tetrachloride", "formula": "Cl4Ta", "spin": "doublet", "⟨S²⟩_in_ωB97M-V": 0.752, "starts_relaxed": {"by the learned potential": 16, "by DFT, until clearly higher": 5}, "in_PBE0-D3(BJ)": {"bonds_to_the_centre": [{"ligand": "Cl", "count": 4, "distances_Å": {"Ta–Cl": 2.266}, "bond_order": 1.06, "relaxed_force_constant_N_per_m": 278, "ligand's_intrinsic_charge_e": -0.29}], "angles_degrees": {"Cl–Ta–Cl": [103, 124]}, "centre's_charge_e": {"intrinsic": 1.15, "Bader": 2.23}, "centre's_intrinsic_spin_population": 0.91, "dipole_moment_D": 0.0, "highest_filled_level_eV": -5.84, "orbital_gap_eV": 2.72, "zero_point_energy_kJ_per_mol": 12.6, "entropy_at_298_K_J_per_mol_K": 382, "strongest_harmonic_infrared_bands_[cm⁻¹,km/mol]": [[107, 7], [392, 58], [406, 204]], "atoms_Å": "Ta 0.000 0.000 0.000; Cl 0.661 -1.938 -0.971; Cl 1.082 1.975 -0.246; Cl 0.254 -0.437 2.209; Cl -1.998 0.399 -0.992"}}, {"species": "Et", "name": "ethyl radical", "formula": "C2H5", "smiles": "[CH2]C", "spin": "doublet", "⟨S²⟩_in_ωB97M-V": 0.753}], "run_times": ["search over shapes, conformers and spins, with the learned potential OrbMol-v2, 3 runs (5 to 12 atoms): 14 to 55 s each on 4 vCPUs (AMD EPYC, Intel Xeon).", "PBE0-D3(BJ) relaxations and vibrations, in the DFT code (12 atoms): 381 s on 8 vCPUs (AMD EPYC).", "single points in four functionals, with PBE0's charges and bond orders, in the DFT code (12 atoms): 165 s on 8 vCPUs (AMD EPYC).", "PBE0-D3(BJ) relaxations and vibrations, in the DFT code, 2 runs (5 to 7 atoms): 20 to 1,761 s each on 4 vCPUs (AMD EPYC).", "single points in four functionals, with PBE0's charges and bond orders, in the DFT code, 2 runs (5 to 7 atoms): 19 to 140 s each on 4 vCPUs (AMD EPYC).", "PBE0 single points without and with spin–orbit coupling, in the DFT code (12 atoms): 15 s on 8 vCPUs (AMD EPYC).", "CCSD(T) in a triple-zeta basis, and MP2 in a quadruple-zeta one, in the DFT code, 2 runs (5 to 12 atoms): 214 to 234 s each on 16 vCPUs (AMD EPYC).", "PBE0 single points without and with spin–orbit coupling, in the DFT code, 2 runs (5 to 7 atoms): 6 to 47 s each on 4 vCPUs (AMD EPYC).", "CCSD(T) in a triple-zeta basis, and MP2 in a quadruple-zeta one, in the DFT code (7 atoms): 9 s on 4 vCPUs (AMD EPYC).", "PBE0-D3(BJ) single points of the two unrelaxed fragments, in the DFT code (5 atoms): 17 s on 4 vCPUs (AMD EPYC)."]}